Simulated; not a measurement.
{"formula": "Mn6Co5Ga", "space_group": "Cmmm", "property": "electric field gradients and quadrupole couplings", "method": {"name": "r²SCAN", "program": "dft", "known_error": "In our tests on 74 crystals, none a known magnet or with a U, 83 quadrupole couplings lay typically 10% from the measured ones, but small ones can be far off, and in four salts with nearly degenerate d orbitals Fe's Mössbauer splittings were mostly 1.6 to 3 times too large."}, "notes": ["The gradients are for atoms at rest. Vzz is the tensor's principal value of largest size. A coupling is the size of eQVzz/h, for the isotope's tabulated quadrupole moment Q (Stone, IAEA, INDC(NDS)-0833, 2021). A site's number counts its element's sites in the structure's order.", "The gradients are those of the magnetic state, whose order, uneven filling of the orbitals or slight distortion can give a site a gradient or an asymmetry that the structure's symmetry forbids. Where it makes a site's atoms differ, the largest is given. An NQR line leaves out the hyperfine field of that order, which would split it.", "The remaining notes are on the crystal's structure and ground state.", "r²SCAN puts the magnetic metals Cr, Fe and Co too low in energy beside many of their compounds, so one that has been made can seem unstable, most of all where that element is among its competing phases.", "r²SCAN can give a metal moments that are too large, or that the real one lacks, and can choose the wrong order.", "r²SCAN's large moments on Mn made several metals' volumes over 5% too large in our tests."], "caution": "Some of these results are doubtful; see the notes after them.", "structure": {"cell": {"a": 4.099, "b": 12.304, "c": 5.844}, "sites": [["Mn", "4k", 0, 0, 0.2326], ["Mn", "8n", 0, 0.3274, 0.2436], ["Co", "2b", 0.5, 0, 0], ["Co", "4i", 0, 0.1653, 0], ["Co", "4j", 0, 0.1639, 0.5], ["Ga", "2c", 0.5, 0, 0.5]], "relaxed_in": "r²SCAN", "starting_structure": "a calculated one from the Alexandria database"}, "values": {"sites": {"Mn1": {"Vzz_1e21_V_per_m2": 1.8, "asymmetry": 0.83, "isotope": "55Mn", "quadrupole_coupling_size_MHz": 14.3, "highest_NQR_line_MHz": 3.9}, "Mn2": {"Vzz_1e21_V_per_m2": 1.49, "asymmetry": 0.64, "isotope": "55Mn", "quadrupole_coupling_size_MHz": 11.9, "highest_NQR_line_MHz": 3.35}, "Co1": {"Vzz_1e21_V_per_m2": 6.8, "asymmetry": 0.0, "isotope": "59Co", "quadrupole_coupling_size_MHz": 69.0, "highest_NQR_line_MHz": 14.8}, "Co2": {"Vzz_1e21_V_per_m2": 0.11, "asymmetry": 0.82, "isotope": "59Co", "quadrupole_coupling_size_MHz": 1.08, "highest_NQR_line_MHz": 0.215}, "Co3": {"Vzz_1e21_V_per_m2": -3.6, "asymmetry": 0.17, "isotope": "59Co", "quadrupole_coupling_size_MHz": 36.5, "highest_NQR_line_MHz": 7.8}, "Ga": {"Vzz_1e21_V_per_m2": 0.45, "asymmetry": 0.11, "Vzz_axis": "along c", "isotope": "69Ga", "quadrupole_coupling_size_MHz": 1.86, "highest_NQR_line_MHz": 0.93}}}, "ground_state": {"method": "r²SCAN", "program": "dft", "energy_above_hull_meV_per_atom": 26, "magnetic_order": "ferromagnetic"}, "notes_on_the_results": {"notes": ["By Löwdin's projections, Ga's p orbital along the axis of Vzz holds 1.01 electrons, and the two across it 1.04 each on average. These counts move charge from anions to cations, so they compare only between sites with like neighbours, and to about 0.03 electron. In our tests an imbalance of under 0.2 electron followed the gradient poorly.", "At Mn1, Mn2, Co1, Co2 and Co3, a coarser mesh of k-points may change the gradient by up to a quarter, or by 0.04 × 10²¹ V/m² where it is small.", "Where the asymmetry is near 1, Vzz's sign and axis say little."]}, "run_times": {"this_property": ["r²SCAN single point with electric field gradients, 2 runs (12 atoms, spin-polarised): 61 s (576 k-points) and 96 s (1,280 k-points) on 16 vCPUs (AMD EPYC).", "r²SCAN single point (12 atoms, 576 k-points, spin-polarised): 62 s on 16 vCPUs (AMD EPYC).", "Together these used 58 vCPU-minutes."]}}